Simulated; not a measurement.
{"formula": "V4Rh5", "space_group": "I4/mmm", "property": "orbital make-up of the electronic states", "method": {"name": "r²SCAN, with Löwdin's projections of the states", "program": "our DFT code", "known_error": "In our tests on 61 crystals, our DFT code and VASP agreed within 0.05 eV on a centre and 1 point on a share nine times in ten, but another choice of orbitals often changes a share by 10 to 60% of itself, and typically moves a centre by 0.1 eV, or by 0.3 for an early metal's d and 0.7 for a metal's p."}, "notes": ["Our DFT code projects the states on free atoms' orbitals, made orthogonal by Löwdin's method, and our own script averages over energy, so counts and shares are approximate.", "A shell's centre is the mean energy of the middle 80% of its filled states, over all its element's atoms, and its marks are the means around their 10% and 90% points. Its count includes its share of the bonds, so a formally empty shell has one too.", "Energies are from the Fermi level, and states are counted down to −12 eV, or −17 for V 3d. A shell may have gaps between its marks, so its centre is a mean and needn't be a level. Weight in a distant band can pull a mark far out, and the centre too.", "Densities of states are of both spins, and are converged to about 5%, except beside narrow peaks and in dips. Those at the Fermi level are averaged over about 0.1 eV, so beside a steep edge they take in its tail.", "The rest of the states lies in shells that aren't named, such as most elements' outer s, or in no orbital, as between the atoms. Most metals' empty p shells aren't projected on, so their neighbours' counts and shares take in part of that weight.", "The remaining notes are on the crystal's structure and ground state.", "r²SCAN can give a metal moments that are too large, or that the real one lacks, and can choose the wrong order."], "caution": "The crystal's structure or ground state is in some doubt; see the notes after the results.", "structure": {"cell": {"a": 8.038, "c": 3.798}, "sites": [["V", "8i", 0.3209, 0, 0], ["Rh", "2a", 0, 0, 0], ["Rh", "8h", 0.3323, 0.3323, 0]], "relaxed_in": "r²SCAN", "starting_structure": "a calculated one from the Alexandria database"}, "values": {"filled_shells": {"V 3d": {"electrons_per_atom": 3.8, "centre_eV": -2.11, "lower_mark_eV": -4.7, "upper_mark_eV": -0.4}, "Rh 4d": {"electrons_per_atom": 8.2, "centre_eV": -3.33, "lower_mark_eV": -5.3, "upper_mark_eV": -1.2}}, "states_at_the_fermi_level_per_eV_per_atom": 0.84, "mean_states_per_eV_per_atom_in_ranges_from_the_fermi_level": {"−1.5 to 0 eV": 0.99, "−0.3 to 0 eV": 0.74, "0 to 0.3 eV": 1.09, "0 to 1.5 eV": 1.31}, "shares_at_the_fermi_level_percent": {"V 3d": 61, "Rh 4d": 31, "the rest": 8}, "states_at_the_fermi_level_per_eV_per_atom_of_its_element": {"V 3d": 1.15, "Rh 4d": 0.47}}, "ground_state": {"method": "r²SCAN", "program": "our DFT code", "energy_above_hull_meV_per_atom": 77, "magnetic_order": "antiferromagnetic", "kind_of_order_is_decided_in_this_method": false}, "notes_on_the_results": {"notes": ["Within 1.5 eV of the Fermi level the density of states, per eV and atom and averaged over about 0.1 eV, is highest (1.73) at +1.45 eV. Within 1.5 eV of the Fermi level it is lowest (0.66) at −0.40 eV.", "The remaining notes are on the crystal's structure and ground state.", "The magnetic order is undecided, since the lowest states are too close to rank with confidence.", "In its magnetic order, a distortion strains the crystal by up to 1.8% and shifts atoms by up to 0.06 Å, which is averaged out in the structure that is given."]}, "run_times": {"this_property": ["Our DFT code, r²SCAN single point with density of states (18 atoms, 180 k-points, 1,440-point k-mesh for the density of states, spin-polarised): 4.0 min on 16 vCPUs (Intel Xeon)."]}}